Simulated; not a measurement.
{"conductor": "W (bcc)", "boundary": "Σ5 (310)[001] symmetric tilt boundary", "disorientation_deg": 36.9, "guest": "Mo", "series": ["The resistance that guests add to the Σ5 (310)[001] symmetric tilt boundary of W (bcc)", "The resistance that Mo adds to conductors' grain boundaries"], "method": "Landauer transmission at zero bias between two semi-infinite perfect crystals, from plane-wave PAW DFT in our DFT code, in r²SCAN, PBEsol, LAK (the meta-GGA of Lebeda, Aschebrock and Kümmel) and PBEsol+SOC (with spin–orbit coupling), all on one structure. The junction's potential comes from a slab of 49 atoms, with about 15 Å or more of each crystal, k-points that span 38 Å or more, a Gaussian smearing of 0.1 eV and no search for lower electronic states. Each crystal's potential comes from a bulk run of its own. The plane waves fade out smoothly around 450 eV in r²SCAN, 330 eV in PBEsol, 570 eV in LAK and 330 eV in PBEsol+SOC. The conductance per area, G, is averaged over the electrons' energies at 300 K, with the atoms at rest, and is summed over 2,323 inequivalent k-points in r²SCAN, which the program refined. With G₁ and G₂ the perfect crystals' ballistic conductances, the specific resistance is 1/G − (1/G₁ + 1/G₂)/2, a formula that takes the arriving electrons' directions to be randomised. 1 fΩ m² is 10⁻¹⁵ Ω m². Those sizes and methods are of the cell with 6.3 guests per nm². The clean boundary has the same cutoffs, in its own repeat.", "structure_found_by": "The clean boundary is flat, ordered and at 0 K. 2,115 trials on interatomic potentials, ranked by the learned potential PET-MAD, proposed its forms. r²SCAN relaxed the best in a periodic bicrystal, whose boundaries are about 13 Å apart, and this is the lowest that ended soundly, or the simplest that ties with it. It was then set between two perfect crystals at r²SCAN's lattice, which were held at the offset of that bicrystal's grains, and r²SCAN relaxed the 19 Å between them again, in a slab with about 7 Å or more of each. At 1.26 guests per nm², a learned potential proposed the guest's sites, r²SCAN relaxed 4 of them, and the lowest sound one was taken. Each denser cell starts from that site in a smaller repeat, with no new search, so it needn't be the lowest form at its coverage, and whether it would form wasn't calculated. Every cell was relaxed as a bicrystal with guests at one of its two boundaries, whose grains could part and slide, and then between perfect crystals as the clean one was. The guests are an ordered array, and not a random one. The dilute guest had no moment over 0.1 μB, so no cell has spin.", "tests": "On 15 ordered grain boundaries in 11 conductors, 25 Å of each crystal in the slab changed the resistance by at most 0.5%. Relaxing a region about 10 Å thicker around each of those boundaries changed its resistance by at most 2%. As a second code, SIESTA with TBtrans repeated 200 of our smaller ordered boundaries in PBEsol, on the same structures and by the same formula. Of those, 95 had a guest, and 183 were drawn at random. It gave no result on 2 more. Our DFT code's whole resistance differed from SIESTA's by a median 1.3%, and by at most 20%. In seven null tests, in which the guest was the host's own atom in a shaken supercell, the resistance came within 1.5% of the clean boundary's, and our margin for a real change is twice that. Without the refined run, what the guests add in the main method moved by a median 0.2% of the clean boundary's resistance, and by at most 3%, in 51 cells of 19 cases. A null test at copper's coherent twin was then 3.6% off, so without that run the margin is 7% at a boundary that reflects under a tenth.", "lab_check": "We found no usable measurement of what a known amount of an impurity adds to a boundary's resistance. On elemental metals' clean boundaries this method missed its lab check, as in earlier studies, since real polycrystals resisted up to several times as much.", "the_dilute_site": {"about": "In r²SCAN, PBEsol and RPBE, on r²SCAN's structures, scaled to each method's lattice, at a fixed length and at 0 K. A negative energy favours the boundary over the guest's lowest site in the bulk. In 20 tests, twice the area moved such an energy by about 0.04 eV on average (3 to 6% of the mean size), and by 0.2 eV at most. The lab check above isn't of these energies.", "sort": "in place of W", "distance_from_the_boundary's_plane_A": 1.23, "segregation_energy_eV": {"r²SCAN": -0.11, "PBEsol": -0.1, "RPBE": -0.1}}, "by_coverage": [{"guests_per_nm2": 1.26, "guests'_spacing_along_their_rows_and_between_those_A": [9.4, 8.5], "doubts": ["Some of these results are doubtful; see the notes after them."], "results": {"r²SCAN": {"specific_resistance_fOhm_m2": 1.12, "conductance_per_fOhm_m2": 0.4402, "perfect_crystal's_ballistic_conductance_per_fOhm_m2": 0.87, "percent_of_channels_reflected": 49.4, "program's_estimate_of_the_k_sum's_error_in_the_conductance_percent": 0.7}, "PBEsol": {"specific_resistance_fOhm_m2": 1.01, "conductance_per_fOhm_m2": 0.4843, "perfect_crystal's_ballistic_conductance_per_fOhm_m2": 0.952, "percent_of_channels_reflected": 49.1, "program's_estimate_of_the_k_sum's_error_in_the_conductance_percent": 0.7}, "LAK": {"specific_resistance_fOhm_m2": 1.28, "conductance_per_fOhm_m2": 0.3872, "perfect_crystal's_ballistic_conductance_per_fOhm_m2": 0.765, "percent_of_channels_reflected": 49.4, "program's_estimate_of_the_k_sum's_error_in_the_conductance_percent": 0.7}, "PBEsol+SOC": {"specific_resistance_fOhm_m2": 1.22, "conductance_per_fOhm_m2": 0.407, "perfect_crystal's_ballistic_conductance_per_fOhm_m2": 0.806, "percent_of_channels_reflected": 49.5, "program's_estimate_of_the_k_sum's_error_in_the_conductance_percent": 0.8}}, "clean_boundary's_specific_resistance_fOhm_m2": {"r²SCAN": 1.13, "PBEsol": 1.03, "LAK": 1.28, "PBEsol+SOC": 1.24}, "added_resistance_fOhm_m2": {"r²SCAN": -0.01, "PBEsol": -0.01, "LAK": -0.01, "PBEsol+SOC": -0.02}, "added_as_percent_of_the_clean": {"r²SCAN": -1, "PBEsol": -1, "LAK": -1, "PBEsol+SOC": -2}, "agreement": "The change is within our margin of 3% in every method.", "in_r²SCAN": {"guest's_neighbours_within_1.25_times_its_shortest_bonds_A": {"W": [2.55, 2.66, 2.66, 2.67, 2.74, 2.77, 3.1, 3.12, 3.14, 3.17, 3.18, 3.24]}, "widening_over_the_clean_boundary_A": -0.01, "grains'_slide_from_the_start_A": 0.0, "largest_change_in_a_distance_under_3.5_A_from_the_start_A": 0.01, "guest's_Bader_charge_e": 0.15}, "notes_on_the_results": {"doubts": ["In r²SCAN and PBEsol and LAK and PBEsol+SOC this cell or the clean one lacks the second, refined self-consistent run, so their difference is less sure."]}}, {"guests_per_nm2": 3.15, "guests'_spacing_along_their_rows_and_between_those_A": [5.3, 6.0], "doubts": ["Some of these results are doubtful; see the notes after them."], "results": {"r²SCAN": {"specific_resistance_fOhm_m2": 1.09, "conductance_per_fOhm_m2": 0.4474, "perfect_crystal's_ballistic_conductance_per_fOhm_m2": 0.87, "percent_of_channels_reflected": 48.6, "program's_estimate_of_the_k_sum's_error_in_the_conductance_percent": 0.7}, "PBEsol": {"specific_resistance_fOhm_m2": 0.987, "conductance_per_fOhm_m2": 0.491, "perfect_crystal's_ballistic_conductance_per_fOhm_m2": 0.952, "percent_of_channels_reflected": 48.4, "program's_estimate_of_the_k_sum's_error_in_the_conductance_percent": 0.7}, "LAK": {"specific_resistance_fOhm_m2": 1.23, "conductance_per_fOhm_m2": 0.3943, "perfect_crystal's_ballistic_conductance_per_fOhm_m2": 0.766, "percent_of_channels_reflected": 48.5, "program's_estimate_of_the_k_sum's_error_in_the_conductance_percent": 0.7}, "PBEsol+SOC": {"specific_resistance_fOhm_m2": 1.18, "conductance_per_fOhm_m2": 0.4136, "perfect_crystal's_ballistic_conductance_per_fOhm_m2": 0.807, "percent_of_channels_reflected": 48.7, "program's_estimate_of_the_k_sum's_error_in_the_conductance_percent": 0.8}}, "clean_boundary's_specific_resistance_fOhm_m2": {"r²SCAN": 1.13, "PBEsol": 1.03, "LAK": 1.28, "PBEsol+SOC": 1.24}, "added_resistance_fOhm_m2": {"r²SCAN": -0.05, "PBEsol": -0.04, "LAK": -0.05, "PBEsol+SOC": -0.06}, "added_as_percent_of_the_clean": {"r²SCAN": -4, "PBEsol": -4, "LAK": -4, "PBEsol+SOC": -5}, "agreement": "All 4 methods with a value have it lower the resistance, by 4% to 5%.", "in_r²SCAN": {"guest's_neighbours_within_1.25_times_its_shortest_bonds_A": {"W": [2.55, 2.66, 2.67, 2.67, 2.74, 2.77, 3.09, 3.12, 3.15, 3.16, 3.17, 3.24]}, "widening_over_the_clean_boundary_A": -0.01, "grains'_slide_from_the_start_A": 0.01, "largest_change_in_a_distance_under_3.5_A_from_the_start_A": 0.04, "guest's_Bader_charge_e": 0.15}, "notes_on_the_results": {"doubts": ["In r²SCAN and PBEsol and LAK and PBEsol+SOC this cell or the clean one lacks the second, refined self-consistent run, so their difference is less sure."]}}, {"guests_per_nm2": 6.3, "guests'_spacing_along_their_rows_and_between_those_A": [3.2, 5.0], "doubts": ["Some of these results are doubtful; see the notes after them."], "results": {"r²SCAN": {"specific_resistance_fOhm_m2": 1.08, "conductance_per_fOhm_m2": 0.4476, "perfect_crystal's_ballistic_conductance_per_fOhm_m2": 0.87, "percent_of_channels_reflected": 48.5, "program's_estimate_of_the_k_sum's_error_in_the_conductance_percent": 0.6}, "PBEsol": {"specific_resistance_fOhm_m2": 0.986, "conductance_per_fOhm_m2": 0.491, "perfect_crystal's_ballistic_conductance_per_fOhm_m2": 0.951, "percent_of_channels_reflected": 48.4, "program's_estimate_of_the_k_sum's_error_in_the_conductance_percent": 0.6}, "LAK": {"specific_resistance_fOhm_m2": 1.21, "conductance_per_fOhm_m2": 0.3982, "perfect_crystal's_ballistic_conductance_per_fOhm_m2": 0.766, "percent_of_channels_reflected": 48.0, "program's_estimate_of_the_k_sum's_error_in_the_conductance_percent": 0.5}, "PBEsol+SOC": {"specific_resistance_fOhm_m2": 1.16, "conductance_per_fOhm_m2": 0.4162, "perfect_crystal's_ballistic_conductance_per_fOhm_m2": 0.807, "percent_of_channels_reflected": 48.4, "program's_estimate_of_the_k_sum's_error_in_the_conductance_percent": 0.7}}, "clean_boundary's_specific_resistance_fOhm_m2": {"r²SCAN": 1.13, "PBEsol": 1.03, "LAK": 1.28, "PBEsol+SOC": 1.24}, "added_resistance_fOhm_m2": {"r²SCAN": -0.05, "PBEsol": -0.04, "LAK": -0.08, "PBEsol+SOC": -0.08}, "added_as_percent_of_the_clean": {"r²SCAN": -4, "PBEsol": -4, "LAK": -6, "PBEsol+SOC": -6}, "agreement": "All 4 methods with a value have it lower the resistance, by 4% to 6%.", "in_r²SCAN": {"guest's_neighbours_within_1.25_times_its_shortest_bonds_A": {"W": [2.55, 2.65, 2.66, 2.67, 2.74, 2.77, 3.09, 3.11, 3.14, 3.23], "Mo": [3.17, 3.17]}, "widening_over_the_clean_boundary_A": -0.03, "grains'_slide_from_the_start_A": 0.04, "largest_change_in_a_distance_under_3.5_A_from_the_start_A": 0.05, "guest's_Bader_charge_e": 0.12}, "notes_on_the_results": {"doubts": ["In r²SCAN and PBEsol and LAK and PBEsol+SOC this cell or the clean one lacks the second, refined self-consistent run, so their difference is less sure."]}}], "the_boundary": {"about": "In r²SCAN, for the clean boundary in the periodic bicrystal. A bond joins atoms within 3.83 Å. An atom is disturbed if its neighbours lie, as a root mean square, over a tenth of the shortest bond from their places in either grain.", "lattice_constants_A": [3.169, 3.169, 3.169], "energy_J_m2": 2.387, "excess_volume_A3_per_A2": 0.31, "repeat's_area_A2": 15.9, "the_boundary's_plane_is": "no mirror or glide plane", "disturbed_atoms_per_nm2": 31.5, "net_bonds_missing_per_nm2": 12.6, "shortest_distances_A": {"bicrystal": {"W–W": 2.57}, "bulk": {"W–W": 2.74}}}, "structure_at_6.3_guests_per_nm2": {"guest's_place_among_the_atoms_between_counted_from_0": 8, "repeat_in_the_plane_A": [[3.169, 0.0, 0.0], [1.5845, 5.0106, 0.0]], "lower_crystal": {"fills_the_heights_below_A": 3.668, "vectors_A": [[3.169, 0.0, 0.0], [-1.5845, 5.0106, 0.0], [-1.5845, 2.0042, 1.0021]], "atoms_A": [["W", 3.467, 3.505, 7.175]]}, "atoms_between_A": [["W", 3.467, 2.503, 4.167], ["W", 1.886, 4.506, 5.172], ["W", 1.887, 1.498, 6.171], ["W", 3.466, 3.505, 7.18], ["W", 0.297, 0.498, 8.181], ["W", 1.885, 2.498, 9.167], ["W", 3.47, 4.52, 10.183], ["W", 3.458, 1.497, 11.192], ["Mo", 1.963, 3.503, 12.107], ["W", 1.581, 0.537, 13.333], ["W", 1.233, 3.515, 14.55], ["W", 2.886, 1.51, 15.466], ["W", 2.883, 4.534, 16.485], ["W", 1.297, 2.512, 17.496], ["W", 2.885, 0.514, 18.484], ["W", 2.885, 3.521, 19.485], ["W", 1.295, 1.514, 20.494], ["W", 4.466, 4.521, 21.492], ["W", 2.884, 2.518, 22.498]], "upper_crystal": {"fills_the_heights_above_A": 22.997, "vectors_A": [[-3.169, 0.0, 0.0], [1.5845, -5.0106, 0.0], [1.5845, -2.0042, 1.0021]], "atoms_A": [["W", 2.884, 3.521, 19.49]]}}, "run_times": ["r²SCAN relaxation between two leads, in our DFT code, 2 runs (33 atoms): 33 to 150 s each on 16 vCPUs (AMD EPYC, Intel Xeon).", "r²SCAN relaxation of a bicrystal and its third vector, in our DFT code (130 atoms): 171 s on 32 vCPUs (Intel Xeon).", "r²SCAN relaxation of a bicrystal and its third vector, in our DFT code (130 atoms): 16 s on one H100.", "r²SCAN relaxation between two leads, in our DFT code, 2 runs (66 to 165 atoms): 88 to 339 s each on 32 vCPUs (Intel Xeon).", "r²SCAN transmission in our DFT code, 2 runs (98 to 245 atoms): 2,748 to 6,808 s each on 32 vCPUs (AMD EPYC, Intel Xeon).", "PBEsol transmission in our DFT code, 2 runs (98 to 245 atoms): 2,697 to 7,014 s each on 32 vCPUs (AMD EPYC, Intel Xeon).", "LAK transmission in our DFT code, in which at least one calculation stopped for want of memory (245 atoms): 914 s on 32 vCPUs (AMD EPYC).", "LAK transmission in our DFT code (245 atoms): 656 s on one H100.", "PBEsol+SOC transmission in our DFT code, 3 runs (49 to 245 atoms): 241 to 2,261 s each on one H100.", "r²SCAN transmission in our DFT code, 2 runs (49 atoms): 1,673 to 2,019 s each on 16 vCPUs (Intel Xeon).", "PBEsol transmission in our DFT code, 2 runs (49 atoms): 2,254 to 2,967 s each on 16 vCPUs (Intel Xeon, Intel Xeon Platinum 8259CL).", "LAK transmission in our DFT code, 2 runs (49 atoms): 2,109 to 2,689 s each on 16 vCPUs (AMD EPYC 9755, Intel Xeon).", "r²SCAN relaxation of a bicrystal and its third vector, in our DFT code, 4 runs (26 to 52 atoms): 27 to 103 s each on 16 vCPUs (AMD EPYC, AMD EPYC 9755).", "LAK transmission in our DFT code (98 atoms): 2,159 s on 32 vCPUs (Intel Xeon).", "PBEsol+SOC transmission in our DFT code (49 atoms): 2,811 s on 32 vCPUs (AMD EPYC)."]}